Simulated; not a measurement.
{"formula": "TlBa2LaO5", "space_group": "Cmc2_1", "property": "band gap", "method": {"name": "HSE06, without phonons or spin–orbit coupling, but for the values that name the coupling", "program": "dft", "known_error": "In our tests on 150 semiconductors to which it gave 1 to 4 eV, HSE06 missed the measured gap by 0.3 eV on average, and was up to about 1 eV too narrow in ionic ones."}, "notes": ["HSE06's band edges were sought on its k-mesh, at points where the ground state's bands lie at or near their edges, and where its own levels pointed to a narrower gap. So a place that symmetry doesn't fix is usually taken from those bands, and is only rough.", "The change that spin–orbit coupling makes to the gap is from HSE06 made self-consistent with it.", "In our tests on 16 gaps under 4 eV, HSE06 with the coupling was 0.2 eV narrower than measured on average, and it can be 1 eV narrower in an ionic crystal.", "Coordinates of k are in the reciprocal axes of the conventional cell."], "values": {"band_gap_eV": 2.28, "gap_type": "indirect", "valence_top_at": "near k = (0.49, 0.06, 0.48)", "conduction_bottom_at": "Γ", "least_direct_gap_eV": 2.36, "least_direct_gap_at": "Γ", "band_gap_with_spin_orbit_eV": 2.22, "least_direct_gap_with_spin_orbit_eV": 2.35}, "structure": {"cell": {"a": 3.709, "b": 15.214, "c": 11.455}, "sites": [["Tl", "4a", 0, 0.0184, 0], ["Ba", "4a", 0, 0.3653, 0.1784], ["Ba", "4a", 0, 0.3892, 0.7684], ["La", "4a", 0, 0.2826, 0.4604], ["O", "4a", 0, 0.0058, 0.6836], ["O", "4a", 0, 0.1278, 0.4639], ["O", "4a", 0, 0.1868, 0.0908], ["O", "4a", 0, 0.2181, 0.8212], ["O", "4a", 0, 0.4465, 0.4093]], "relaxed_in": "r²SCAN", "starting_structure": "a calculated one from the Alexandria database"}, "ground_state": {"method": "r²SCAN", "program": "dft", "energy_above_hull_meV_per_atom": 22, "band_gap_eV": 1.35, "band_gap_with_spin_orbit_eV": 1.3, "magnetic_order": "none"}, "run_times": {"this_property": ["HSE06 single point with band energies, 2 runs (18 atoms): 30 s (20 k-points, bands at 1 k-point) and 2.0 min (81 k-points, bands at 8 k-points) on 16 vCPUs (Intel Xeon).", "HSE06+SOC single point with band energies (18 atoms, 20 k-points, bands at 1 k-point): 2.5 min on 32 vCPUs (Intel Xeon).", "Together these used 2.0 vCPU-hours."]}}